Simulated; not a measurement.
{"formula": "C10H8I3InO2", "space_group": "P-1", "property": "relaxed structure and formation energy", "method": {"name": "r²SCAN+rVV10", "program": "dft", "known_error": "On molecular and organic crystals with hydrogen in our tests, none with a Hubbard U, it put 14 formation energies 0.1 eV per atom below their measured enthalpies, and made volumes 5% too small, on average. Its competing phases and elements may have used any of our builds. Put on one zero, their energies agreed within 0.13 meV per atom in nine of ten, but about one magnetic run in fifty ended in another state."}, "notes": ["DFT took every step of the relaxation. No distortion of lower symmetry was looked for, except any that an order of spins or orbitals brings, so the crystal may be unstable against one.", "The values with spin–orbit coupling rest on a further run, with no atom moved. All the others leave it out.", "The hull is built from a list of measured and predicted phases of these elements, in the same method. Most of those were relaxed by a learned potential and then loosely by DFT, which in a few left the potential's cell as it was.", "The formation energy leaves out zero-point energy, which matters with so much hydrogen.", "The cohesive energy is relative to free atoms, and not to free molecules.", "An organic compound can lie far above the hull and still keep, since its bonds change only over high barriers.", "The groups are judged by their atoms' distances, and leave out bonds to metals.", "A label such as H1 counts that element's sites, in the structure's order.", "Our list of phases has no other structure of this formula, so none was compared.", "In a crystal of molecules, the gap in r²SCAN+rVV10 was typically 35 to 45% narrower than by G₀W₀ in our tests.", "With spin–orbit coupling a gap in r²SCAN+rVV10 is usually too narrow, so it needn't be nearer the real one than the gap without."], "caution": "Some of these results are doubtful; see the notes after them.", "structure": {"cell": {"a": 7.143, "b": 10.695, "c": 10.956, "alpha": 69.86, "beta": 74.16, "gamma": 78.38}, "sites": [["In", "2i", 0.0775, 0.2704, 0.2987], ["H", "2i", 0.1199, 0.2685, 0.0271], ["H", "2i", 0.1189, 0.219, 0.8259], ["H", "2i", 0.2311, 0.9901, 0.8048], ["H", "2i", 0.3222, -0.0116, 0.4386], ["H", "2i", 0.3449, 0.8083, 0.9905], ["H", "2i", 0.3537, 0.6104, 0.421], ["H", "2i", 0.3949, 0.3597, 0.6458], ["H", "2i", 0.4901, 0.4779, 0.6899], ["C", "2i", 0.1689, 0.1675, 0.021], ["C", "2i", 0.1698, 0.1393, 0.907], ["C", "2i", 0.234, 0.0904, 0.2492], ["C", "2i", 0.2318, 0.0668, 0.1282], ["C", "2i", 0.2327, 0.0104, 0.8949], ["C", "2i", 0.2962, 0.9366, 0.1145], ["C", "2i", 0.3083, 0.9896, 0.3424], ["C", "2i", 0.2956, 0.9086, 0.9983], ["C", "2i", 0.3654, 0.837, 0.2222], ["C", "2i", 0.4774, 0.6145, 0.336], ["O", "2i", 0.3789, 0.8638, 0.3268], ["O", "2i", 0.4222, 0.7158, 0.2189], ["I", "2i", 0.1017, 0.2464, 0.5524], ["I", "2i", 0.1886, 0.5085, 0.1277], ["I", "2i", 0.3046, 0.7463, 0.6994]], "relaxed_in": "r²SCAN+rVV10", "before_relaxation": {"source": "a measured one from the Crystallography Open Database", "space_group": "P-1", "cell": {"a": 7.295, "b": 10.68, "c": 10.911, "alpha": 71.04, "beta": 73.63, "gamma": 78.81}, "sites": [["In", "2i", 0.0719, 0.2733, 0.3007], ["H", "2i", 0.1172, 0.2518, 0.0271], ["H", "2i", 0.1285, 0.2046, 0.8347], ["H", "2i", 0.2375, 0.9902, 0.8122], ["H", "2i", 0.3016, 0.0116, 0.4183], ["H", "2i", 0.3405, 0.8234, 0.9852], ["H", "2i", 0.3765, 0.6084, 0.4014], ["H", "2i", 0.4128, 0.3536, 0.6568], ["H", "2i", 0.4778, 0.4624, 0.6983], ["C", "2i", 0.1633, 0.1667, 0.0189], ["C", "2i", 0.1687, 0.1376, 0.9042], ["C", "2i", 0.2216, 0.0939, 0.2496], ["C", "2i", 0.2247, 0.0675, 0.1265], ["C", "2i", 0.2346, 0.0091, 0.8902], ["C", "2i", 0.2935, 0.94, 0.1099], ["C", "2i", 0.294, 0.9948, 0.3415], ["C", "2i", 0.2977, 0.9092, 0.9925], ["C", "2i", 0.3611, 0.8404, 0.2165], ["C", "2i", 0.4821, 0.62, 0.3242], ["O", "2i", 0.37, 0.8681, 0.3219], ["O", "2i", 0.4215, 0.7234, 0.2076], ["I", "2i", 0.1002, 0.2551, 0.5495], ["I", "2i", 0.1886, 0.5038, 0.1273], ["I", "2i", 0.3021, 0.741, 0.6917]]}}, "values": {"formation_energy_eV_per_atom": -0.197, "energy_above_hull_meV_per_atom": 225, "cohesive_energy_eV_per_atom": 4.72, "band_gap_eV": 2.23, "gap_is_direct": false, "least_direct_gap_eV": 2.29, "density_g_per_cm3": 2.9, "volume_Å3_per_atom": 15.64, "magnetic_order": "none", "formation_energy_with_spin_orbit_eV_per_atom": -0.195, "band_gap_with_spin_orbit_eV": 2.0, "least_direct_gap_with_spin_orbit_eV": 2.11, "covalent_groups_of_non_metals_per_formula_unit": {"C10H8O2": 1}, "dimensions_of_bonding": 0, "is_polar": false, "nearest_neighbours_Å": {"H–C": 1.08, "C–O": 1.29, "C–C": 1.34, "In–C": 2.18, "In–I": 2.71}, "neighbours": {"In": "1 C at 2.18 Å and 3 I (1 at 2.71, 1 at 2.75 and 1 at 2.76 Å) [InCI₃ tetrahedron, angles 102 to 117°]", "H1, H2, H3, H4, H5, H6, H7 and H8": "1 C at 1.08 to 1.09 Å", "C1, C2, C5 and C8": "1 H at 1.08 to 1.09 Å and 2 C at 1.38 to 1.41 Å (C–C–C 119 to 121°)", "C3": "2 C at 1.34 and 1.44 Å (118° apart) and 1 In at 2.18 Å", "C4 and C6": "3 C at 1.40 to 1.44 Å", "C7": "1 H at 1.08 Å, 1 C at 1.34 Å and 1 O at 1.39 Å (C–C–O 122°)", "C9": "2 O at 1.29 and 1.30 Å and 1 C at 1.42 Å", "C10": "3 H (1 at 1.08 and 2 at 1.09 Å) and 1 O at 1.46 Å", "O1": "2 C at 1.30 and 1.39 Å (121° apart)", "O2": "2 C at 1.29 and 1.46 Å (119° apart)", "I1, I2 and I3": "1 In at 2.71 to 2.76 Å"}, "lowest_mixture_of_other_formulas": [{"formula": "C", "share_of_atoms": 0.375}, {"formula": "H2O", "space_group": "R-3", "share_of_atoms": 0.25, "formation_energy_eV_per_atom": -1.067, "structure_is_from": "the Materials Project"}, {"formula": "CH4", "space_group": "I-43m", "share_of_atoms": 0.208, "formation_energy_eV_per_atom": -0.258, "structure_is_from": "the Materials Project"}, {"formula": "InI3", "space_group": "C2/m", "share_of_atoms": 0.167, "formation_energy_eV_per_atom": -0.614, "structure_is_by_analogy": true}], "energy_above_that_mixture_meV_per_atom": 225}, "measured": ["Measured at 123 K: a = 7.295 Å, b = 10.680 Å, c = 10.911 Å, α = 71.04°, β = 73.63° and γ = 78.81° (Kita et al., Chemical science, 2018; COD 1549559). The relaxed volume is 2.1% smaller. In the measured cell, the relaxed fractional coordinates put every atom but H within 0.13 Å of its measured place, and every H within 0.32 Å. A measured place of H is often rough, above all where it was found with X-rays, which hardly see H and put it too near the atom that it is bonded to.", "Measured: volume 15.97 Å³/atom (123 K, diffraction)."], "notes_on_the_results": {"notes": ["The strongest bonds, judged by their lengths, form separate InH₈C₁₀O₂I₃ groups, and the shortest contact between those is H–H at 2.66 Å. Between atoms other than H it is C–C at 3.26 Å.", "Started from a learned potential's guess instead, DFT ends with 48 of the 48 atoms over 0.15 Å from the places that are given, by up to 1.32 Å for H, in a cell that is strained by up to 21%. That is 23 meV lower for all 48 atoms together, though on another k-mesh.", "The formation energy is relative to fcc In, H₂ molecules, graphite, O₂ molecules and solid I₂.", "No moments survive from a start with parallel spins.", "The band gap is indirect, from Γ to the zone-boundary point k = (0.5, 0, 0.5). The least direct gap lies at a point near k = (0.4, 0.58, 0.19). Here k is in the reciprocal axes of the conventional cell."]}, "run_times": {"relaxation_and_ground_state": ["The learned potential PET-MAD, first guess at the structure, which DFT may not use (48 atoms): 52 s on 4 vCPUs (AMD EPYC).", "r²SCAN+rVV10 single point, 3 runs (48 atoms): from 5 s (12 k-points) to 19 s (18 k-points, spin-polarised) on 16 vCPUs (AMD EPYC), summing to 33 s.", "r²SCAN+rVV10 relaxation, 7 runs (48 atoms): from 7 s (18 k-points, 2 steps) to 1.7 min (12 k-points, 21 steps) on 16 vCPUs, summing to 4.5 min.", "r²SCAN+rVV10 single point with band energies, 2 runs (48 atoms, 18 k-points): 49 s (bands at 83 k-points) and 49 s (bands at 44 k-points) on 16 vCPUs.", "r²SCAN+rVV10+SOC single point with band energies, 2 runs (48 atoms, 12 k-points): 18 s (bands at 14 k-points) and 91 s (with a search for the band edges over many further k-points) on 16 vCPUs.", "Together these used 2.3 vCPU-hours."]}}